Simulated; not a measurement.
{"formula": "MgBeSi2P4", "space_group": "I-4", "property": "point defect", "of": {"defect": "interstitial H"}, "method": {"name": "r²SCAN supercell at one k-point, searched from several starting structures in PBEsol, corrected for its size, and set against HSE06's band edges", "program": "VASP 6.6.1, with our DFT code for the band edges and the permittivity, and pydefect 0.10.1 for the correction", "known_error": "Hydrogen's levels were 0.07 eV from measured ones on average in eight semiconductors; formation energies were 0.5 eV off for Schottky and Frenkel pairs, nearly all in halides, and a like calculation of neutral oxygen vacancies was 0.8 eV off."}, "notes": ["Charges from +1 to −1 were calculated, in a supercell of 48 atoms whose images lie 10.0 Å apart. There, at one mean-value k-point, away from Γ, VASP relaxed nine defect structures with PBEsol, and then, with r²SCAN, the best at each charge that the defect held. A relaxation stops, often at its first step in the second functional, once it is predicted to gain under 4 meV more in the first or 8 meV in the second, and that gain is counted. One that runs out of steps may have up to 50 meV left. The size correction (after Kumagai and Oba) uses a static permittivity of 10.1 to 10.4 by axis.", "H₂ is taken as no richer than at 1000 K and 1 bar, and all else is at 0 K.", "Only its likeliest places were calculated, so a lower one may have been missed. Only the nearest neighbours are listed, so longer bonds may be left out.", "The remaining notes are on the crystal's structure and ground state.", "The gap in r²SCAN is typically 20 to 30% too narrow, by our tests."], "structure": {"cell": {"a": 5.368, "c": 10.417}, "sites": [["Mg", "2a", 0, 0, 0], ["Be", "2c", 0, 0.5, 0.25], ["Si", "2b", 0, 0, 0.5], ["Si", "2d", 0, 0.5, 0.75], ["P", "8g", 0.2288, 0.2354, 0.3657]], "relaxed_in": "r²SCAN", "starting_structure": "a calculated one from the Open Quantum Materials Database"}, "values": {"host_band_gap_eV": 1.98, "stable_charges": [1, -1], "transition_levels": [{"charges": "+1/-1", "above_valence_band_eV": 1.51, "below_conduction_band_eV": 0.46}], "formation_energy_with_fermi_level_at_valence_band_top_eV": {"+1": 0.4, "-1": 3.43}, "formation_energy_with_fermi_level_in_mid_gap_eV": 1.39, "growth_for_these_energies": {"favours_the_defect": "most", "chemical_potentials_from_elements_at_0_K_eV": {"H": -0.71}, "in_equilibrium_with": ["H₂ gas at 1000 K and 1 bar"]}}, "ground_state": {"method": "r²SCAN", "program": "our DFT code", "energy_above_hull_meV_per_atom": 54, "magnetic_order": "none"}, "notes_on_the_results": {"notes": ["Aligned by the mean electrostatic potential, HSE06's valence-band top lies 0.33 eV below r²SCAN's, and its conduction-band bottom 0.07 eV above r²SCAN's, whose gap is 1.58 eV with the supercell's settings. Unless it is said below, a deep level stays put while those edges move, so its depth changes by that edge's shift.", "The level (+1/−1) takes more than one electron at once (negative U), and there the charge 0 lies 0.41 eV higher by a hydrogen-like estimate.", "At a charge of +1, it has 1 P at 1.43 Å. At a charge of −1, it has 1 Si at 1.57 Å and 1 Mg at 2.14 Å."]}, "run_times": {"this_property": ["Our DFT code, r²SCAN single point (8 atoms, 75 k-points): 4 s on 4 vCPUs (Intel Xeon 6975P-C).", "Our DFT code, HSE06 single point with band energies (8 atoms, 75 k-points, bands at 4 k-points): 44 s on 16 vCPUs (Intel Xeon).", "Our DFT code, r²SCAN single point with band energies (8 atoms, 128 k-points, bands at 4 k-points): 4 s on 4 vCPUs (AMD EPYC 9R45).", "Our DFT code, r²SCAN DFPT Γ-point phonons, permittivity and Born charges with their ground state (8 atoms, 5×5×5 k-mesh, further k-points of its own for the field's response): 52 s on 4 vCPUs (Intel Xeon 6975P-C).", "pydefect, finite-size charge corrections, 9 runs: 2 to 3 s each on 4 vCPUs (AMD EPYC), summing to 26 s.", "Its runs, timed or not, include those on the perfect crystal, and any on an element, but not those behind its hull of competing phases."]}}